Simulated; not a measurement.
{"step": "Cu(Cp)* → Cu* + (Cp)*", "abbreviations": {"Cp": "cyclopentadienyl, C5H5"}, "face": "θ-CuAl₂(101)", "about": "Part of a network of reactions for the thermal atomic layer deposition of CuAl2 on itself. The slab was cut from the crystal at rev-vdW-DF2's lattice (a = 6.044, c = 4.870 Å), and is 6.3 Å thick, with its lowest 42% of atoms held and Al and Cu outermost. In rev-vdW-DF2 its surface energy is 20% above that of the lowest face that was tried, (001), at chemical potentials midway between those of the film's equilibria with its two neighbouring solids. In rev-vdW-DF2's tests of this slab with Cl, CO and an adatom, a finer k-mesh than the energies' moved an energy of adsorption by up to 0.03 eV (2.5%), a wider cell (where the site was the same) by 0.01 eV (1.1%), and more held layers by 0.11 eV (10.4%), where the percentages are of those energies' mean size. By rev-vdW-DF2's static energies this ending would take up more Al even at the film's Al-poor limit, so a lone fragment here binds to a face that would probably be partly covered. The film is taken to be this form of the crystal, though it may grow in another, or be amorphous.", "method": "Plane-wave PAW DFT in our DFT code. rev-vdW-DF2 made the structures and vibrations, from starts that learned potentials proposed, and r²SCAN+rVV10, optB88-vdW and RPBE are single points on those structures. optB88-vdW is close kin to rev-vdW-DF2, so their agreement shows little, and RPBE has no dispersion, so it binds large fragments too weakly. A star marks what is adsorbed. Each fragment is alone in its cell on a clean face, where a film that grows is crowded and rough. Energies are electronic, with no zero-point energy unless they say so. The slab is Al48Cu24, with its lowest 30 atoms held, in a cell of 1.41 nm² by 22.5 Å, with a dipole correction. Its k-mesh is 2×2 shifted for structures and 3×3 shifted for energies, which are extrapolated from a Gaussian smearing of 0.2 eV. Each energy had a search for lower electronic states. rev-vdW-DF2's also tested for a magnet, and the other methods have spin only where it found one. Wavenumbers are with the slab held still, so by the reduced mass the stretch of a bond to one of its atoms is too low, by up to about half where that atom is much the lighter. Reactants and products are each at their lowest found, and apart, from runs that aren't among those timed here. Atoms count as bonded within 1.22 times the sum of their covalent radii plus 0.1 Å, and hollows of different stacking aren't told apart.", "search": "The learned potential PET-MAD began 32 scans, and refined the lowest, which it also tried at 24 other places. Another learned potential climbed from 32 copies of the lowest tops. DFT tried 3 of the lowest paths, and a lower one may exist. Moves between sites and conformers are taken to be faster than the step. One calculator jumped between all these structures, which is the likely cause of any warning on its trajectory's energy.", "known_errors": ["Against 15 barriers of small molecules on Ru, Rh, Ir and NiAl, derived from measurements (three are those of functionals that match molecular beams, one of them RPBE), the mean absolute error was 0.41 eV (46% of the mean size) in rev-vdW-DF2, 0.50 (55%) in r²SCAN+rVV10, 0.35 (39%) in optB88-vdW and 0.16 (18%) in RPBE. On average rev-vdW-DF2 put the 7 from the gas 0.56 eV (77%) too low, the 5 splittings on the surface 0.29 eV (31%) too low and the 3 recombinations 0.28 eV (22%) too high. In rev-vdW-DF2, 29 differences between them of over 0.2 eV (0.87 on average) were 58% off, and 86% had the right sign. So rev-vdW-DF2 missed our pass mark (0.2 eV and 25%, with differences under 50% off and 85% right in sign). RPBE met it. Trends between faces are barely tested. No measured case had a halogen, a precursor or a large ligand, or was on Mo or a silicide.", "In all 26 whole reactions that were checked against tabulated enthalpies (of metal halides, carbonyls and RuO₄), all four methods put the way from the gaseous precursor to the film too far uphill, by a mean 1.6 to 1.9 eV a molecule (47% to 57% of the mean size). Their spread doesn't show this error, and how it's shared among the steps is unknown.", "A random 162 steps were searched again on PET-MAD alone, about three times as hard and from another seed. In rev-vdW-DF2 its top was over 0.1 eV lower (about 14% of a typical barrier) in 24, and that much higher in 11. Only 10 of the lower ones were converged saddles that lead to the products, and those were at most 0.5 eV lower.", "As a test of the program alone, VASP made r²SCAN+rVV10 single points on the same structures for 1099 steps of smaller fragments without spin. Its barriers differed from our DFT code's by a mean 0.004 eV (0.6% of their mean size), and by at most 0.03."], "outcome": "The top is a saddle that was converged on DFT's forces, with a negative curvature along its mode. DFT relaxations from its two sides gave the structures before and after it. Those could stop at 0.05 eV/Å, so either may be a shelf and no true minimum.", "top_above_the_reactants_eV": {"rev-vdW-DF2": 0.26, "r²SCAN+rVV10": 0.43, "optB88-vdW": 0.19, "RPBE": 0.04, "range": "0.39 eV, 170% of their mean size (0.24 eV without RPBE)"}, "reaction_energy_eV": {"rev-vdW-DF2": 0.09, "r²SCAN+rVV10": 0.15, "optB88-vdW": 0.07, "RPBE": 0.01, "range": "0.14 eV, of values near zero (0.08 eV without RPBE)", "signs": "too near zero to tell"}, "rates": {"about": "By transition-state theory, at kT/h over the highest in free energy of the top and the two sides, with no tunnelling, diffusion or count of equivalent paths. Where two fragments meet, a constant is per site, and is to be multiplied by both coverages. The adsorbate's atoms vibrate harmonically on a rigid slab, with imaginary modes and those under 50 cm⁻¹ raised to that, which understates the entropy of what is loosely bound.", "°C": [200, 300, 400], "forward": {"rev-vdW-DF2_zero_point_change_to_the_top_eV": 0.0, "rev-vdW-DF2_prefactor_over_the_top_at_300_°C_per_s": "7.1e+12", "log10_rate_constant_per_s": {"rev-vdW-DF2": [10.1, 10.6, 10.9], "r²SCAN+rVV10": [8.3, 9.1, 9.7], "optB88-vdW": [10.8, 11.2, 11.5], "RPBE": [12.4, 12.5, 12.6], "range": [4.1, 3.4, 2.9], "range_without_RPBE": [2.5, 2.1, 1.8]}}, "backward": {"rev-vdW-DF2_zero_point_change_to_the_top_eV": 0.0, "rev-vdW-DF2_prefactor_over_the_top_at_300_°C_per_s": "4.1e+12", "log10_rate_constant_per_s": {"rev-vdW-DF2": [10.8, 11.1, 11.4], "r²SCAN+rVV10": [9.7, 10.2, 10.6], "optB88-vdW": [11.4, 11.6, 11.8], "RPBE": [12.3, 12.4, 12.4], "range": [2.6, 2.2, 1.8], "range_without_RPBE": [1.7, 1.4, 1.2]}}}, "in_rev-vdW-DF2": {"apart": {"Cu(Cp)*": "Cu to 5 Al and 1 Cu; C to 1 Al", "Cu*": "Cu to 5 Al and 1 Cu", "(Cp)*": "C to 1 Al; C to 1 Cu"}, "along_the_path": {"before": {"eV_against_the_top_on_the_structures_mesh": -0.28, "parting_Cu1–C4_Å": 2.37, "bonded": "Cu to 5 Al and 1 Cu; C to 1 Al"}, "top": {"eV_against_the_top_on_the_structures_mesh": 0.0, "parting_Cu1–C4_Å": 3.09, "bonded": "Cu to 4 Al and 1 Cu; C to 1 Al (×2)"}, "after": {"eV_against_the_top_on_the_structures_mesh": -0.17, "parting_Cu1–C4_Å": 3.76, "bonded": "Cu to 5 Al and 2 Cu; C to 1 Al (×5)"}}, "at_the_top": {"bonds_to_the_slab_Å": {"Cu1–Al(s)": [2.36, 2.43, 2.49, 2.75], "Cu1–Cu(s)": [2.64], "C2–Al(s)": [2.51], "C10–Al(s)": [2.13]}, "own_bonds_Å": {"C2–C4": 1.41, "C4–C6": 1.42, "C6–C8": 1.41, "C2–C10": 1.44, "C8–C10": 1.45}, "bader_charge_e": -1.52, "bader_charges_e": {"Cu1": -0.91, "C2": -0.12, "C4": -0.07, "C6": -0.07, "C8": -0.14, "C10": -0.44}, "work_function_eV": {"clean": 4.6, "with_it": 4.4}, "d_band_centre_of_the_bonded_atoms_when_clean_eV": -3.77, "largest_move_of_a_slab_atom_Å": 0.78, "wavenumbers_cm-1": "40 50 63 71 116 119 154 183 267 580 584 738 749 765 816 821 844 876 982 993 1048 1053 1104 1240 1318 1345 1407 1430 3101 3116 3127 3135 3141", "structure_Å": "Cu1 0.00 0.00 -0.11; C2 -1.17 -0.88 2.85; H3 -1.69 0.05 3.06; C4 0.23 -1.06 2.79; H5 0.97 -0.27 2.94; C6 0.50 -2.42 2.52; H7 1.49 -2.87 2.45; C8 -0.72 -3.10 2.37; H9 -0.86 -4.18 2.27; C10 -1.79 -2.14 2.57; H11 -2.83 -2.40 2.79; Cu(s) 0.04 -1.67 -2.15; Al(s) 1.14 0.74 -2.04; Al(s) -0.98 2.23 -0.66; Al(s) 2.08 -1.70 -0.69; Al(s) -1.72 -1.60 0.51"}}, "doubts": ["Some of these results are doubtful; see the notes after them."], "notes_on_the_results": {"doubts": ["On a rigid slab the saddle has no imaginary mode, so its lowest one is left out of the rates.", "The top moves an atom of the slab by 0.78 Å, so it doesn't simply lie on the face as that was cut."]}, "run_times": ["a search for a fragment's poses with the learned potential PET-MAD (83 atoms): 615 s on 16 vCPUs (Intel Xeon).", "a search for a step's saddles with the learned potential PET-MAD (83 atoms): 1,280 s on 16 vCPUs (Intel Xeon).", "rev-vdW-DF2 search for a saddle and its ends in our DFT code, with the learned potential PET-MAD choosing the steps, 2 runs (83 atoms): 685 to 961 s each on 16 vCPUs (AMD EPYC, Intel Xeon).", "rev-vdW-DF2 relaxation of a slab in our DFT code (72 atoms): 53 s on 16 vCPUs (Intel Xeon).", "rev-vdW-DF2 single point on a slab in our DFT code, with a search for lower electronic states, 3 runs (72 to 83 atoms): 18 to 276 s each on 16 vCPUs (AMD EPYC, Intel Xeon).", "r²SCAN+rVV10 single point on a slab in our DFT code, with a search for lower electronic states, 2 runs (72 to 83 atoms): 152 to 229 s each on 16 vCPUs (Intel Xeon).", "optB88-vdW single point on a slab in our DFT code, with a search for lower electronic states, 2 runs (72 to 83 atoms): 28 to 44 s each on 16 vCPUs (AMD EPYC).", "RPBE single point on a slab in our DFT code, with a search for lower electronic states, 2 runs (72 to 83 atoms): 21 to 31 s each on 16 vCPUs (AMD EPYC, Intel Xeon).", "searches for saddles and their ends with a learned potential, and not DFT (83 atoms): 51 s on one shared H100.", "rev-vdW-DF2 force constants of an adsorbate by finite differences in our DFT code, 2 runs (83 atoms): 342 to 586 s each on 16 vCPUs (AMD EPYC)."]}